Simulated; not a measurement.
{"formula": "Tl2NbBr4F2", "space_group": "I4/mmm", "property": "magnetic ground state among collinear orders", "method": {"name": "r²SCAN+rVV10", "program": "dft", "known_error": "On insulators without a U in our tests, it told rightly whether a magnet has a net moment or is an antiferromagnet in 124 of 135, missed measured ordered moments by 0.4 μB on average, and gave an order to 9 of 22 that really have none. Its competing phases and elements may have used any of our builds. Put on one zero, their energies agreed within 0.13 meV per atom in nine of ten, but about one magnetic run in fifty ended in another state."}, "notes": ["The moments are spins alone, and a site's is that within a sphere whose radius is about 0.4 of its atom's shortest bond. That holds only a third to three quarters of a 4d or 5d ion's spin.", "The values with spin–orbit coupling rest on a further run, with no atom moved and the spins started along c. All the others leave it out.", "Without a U, the gap in r²SCAN+rVV10 of a compound with moments on an open d shell can be several times too narrow."], "caution": "Some of these results are doubtful; see the notes after them.", "structure": {"cell": {"a": 7.561, "c": 8.427}, "sites": [["Tl", "4d", 0, 0.5, 0.25], ["Nb", "2a", 0, 0, 0], ["Br", "8h", 0.2455, 0.2455, 0], ["F", "4e", 0, 0, 0.224]], "relaxed_in": "r²SCAN+rVV10", "starting_structure": "a calculated one, made by putting other elements into a structure from the Materials Project or the Crystallography Open Database and relaxing it with the learned potential PET-OMat"}, "values": {"magnetic_order": "antiferromagnetic", "kind_of_order_is_decided_in_this_method": true, "net_moment_μB_per_formula_unit": 0.0, "site_moments_μB": {"Nb": [0.39, -0.39]}, "with_spin_orbit": {"sizes_of_spin_moments_μB": {"Nb": 0.39}}, "without_it_on_the_same_k_points": {"sizes_of_spin_moments_μB": {"Nb": 0.39}}, "list_of_orders": [{"order": "the ground state's order (spins opposed in half of the Nb–Nb pairs at 6.81 Å)", "energy_meV_per_magnetic_atom": -5.8}, {"order": "spins opposed in all of the Nb–Nb pairs at 6.81 Å", "energy_meV_per_magnetic_atom": -3.6}, {"order": "parallel spins", "energy_meV_per_magnetic_atom": 0}, {"order": "no moments", "energy_meV_per_magnetic_atom": 378}]}, "ground_state": {"method": "r²SCAN+rVV10", "program": "dft", "energy_above_hull_meV_per_atom": 0}, "notes_on_the_results": {"notes": ["By their coarse meshes of k-points, the list's energies can be several meV off.", "The crystal's relaxation began in space group C2/m with 9 atoms in the primitive cell, and ended within 0.03 Å of the higher symmetry of space group I4/mmm.", "Spins are opposed in half of the Nb–Nb pairs at 6.81 Å and in all at 7.56 Å. The spins form alternating (1 −1 0) layers, 5.3 Å apart. With its spins parallel, the net moment is 1.00 μB per formula unit, which counts the spin outside the spheres too.", "This is the lowest state found from four collinear starts. The list's distances and energies, per Nb, are from rougher runs with fewer k-points, on the structure relaxed from parallel spins. With the two compared states relaxed and with the full k-points, this state lies 5.9 meV per Nb below parallel spins. In the list, the state at +378 is a metal."]}}